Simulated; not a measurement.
{"formula": "AgTaWO6", "space_group": "P-31c", "property": "spin–orbit splittings at the band edges", "method": {"name": "r²SCAN with spin–orbit coupling", "program": "dft", "known_error": "In our tests on 11 semiconductors with no atom heavier than tellurium, r²SCAN's split-off energies were typically 5% under the measured ones (in Carrier and Wei, arXiv:cond-mat/0403409), while its gaps are usually too narrow, and its spin splittings have had only one test against measurement (Sakano et al., arXiv:1205.3005)."}, "notes": ["The bands, and so the gap, were made self-consistent with spin–orbit coupling, with no atom moved.", "The crystal has an inversion, which with time reversal keeps every level twofold, so no band's spins are split.", "The remaining notes are on the crystal's structure and ground state.", "r²SCAN puts Cu's and Ag's filled d levels too high, so such a compound's gap is typically 0.8 to 1.5 eV too narrow, and can close."], "structure": {"cell": {"a": 5.239, "c": 10.028}, "sites": [["Ag", "2b", 0, 0, 0], ["Ta", "2c", "1/3", "2/3", 0.25], ["W", "2d", "2/3", "1/3", 0.25], ["O", "12i", 0.0089, 0.3867, 0.6428]], "relaxed_in": "r²SCAN", "starting_structure": "a calculated one from the Alexandria database"}, "values": {"r²SCAN_gap_without_the_coupling_eV": 1.95, "r²SCAN_gap_with_the_coupling_eV": 1.86, "valence_top_at": "M", "conduction_bottom_at": "H", "valence_spin_splitting_meV": 0, "valence_spin_splitting_coefficient_α_eV_Å": 0, "conduction_spin_splitting_meV": 0, "conduction_spin_splitting_coefficient_α_eV_Å": 0}, "ground_state": {"method": "r²SCAN", "program": "dft", "energy_above_hull_meV_per_atom": 73, "magnetic_order": "none"}, "notes_on_the_results": {"notes": ["Without the coupling, neither edge is a threefold level that lies clear of the other bands, so no split-off energy is given."]}, "run_times": {"this_property": ["r²SCAN+SOC single point with band energies (18 atoms, 48 k-points, with a search for the band edges over many further k-points): 12 s on 16 vCPUs (AMD EPYC)."]}}